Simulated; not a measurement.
{"formula": "YCuW2O8", "space_group": "P2/c", "property": "band gap", "method": {"name": "HSE06, without phonons or spin–orbit coupling, but for the values that name the coupling", "program": "dft", "known_error": "In our tests on 25 oxides of early transition metals to which it gave 2 to 4 eV, HSE06 missed the measured gap, mostly an edge of absorption, by 0.4 eV on average, and was usually too wide."}, "notes": ["HSE06's band edges were sought on its k-mesh, at points where the ground state's bands lie at or near their edges, and where its own levels pointed to a narrower gap. So a place that symmetry doesn't fix is usually taken from those bands, and is only rough.", "The change that spin–orbit coupling makes to the gap is from HSE06 made self-consistent with it.", "Coordinates of k are in the reciprocal axes of the conventional cell.", "The remaining notes are on the crystal's structure and ground state.", "r²SCAN binds monovalent Cu in oxides too weakly against divalent Cu and the metal, by about 0.1 eV for each Cu atom in our test against measurement. So it makes Cu₂O unstable against CuO and Cu, though the real one is stable."], "values": {"band_gap_eV": 2.12, "gap_type": "indirect", "valence_top_at": "zone-boundary point k = (0.5, 0.5, 0)", "conduction_bottom_at": "zone-boundary point k = (0, 0.5, 0)", "least_direct_gap_eV": 2.33, "least_direct_gap_at": "near k = (0.25, 0.5, 0.14)", "band_gap_with_spin_orbit_eV": 2.1, "least_direct_gap_with_spin_orbit_eV": 2.28}, "structure": {"cell": {"a": 4.982, "b": 5.895, "c": 10.889, "beta": 113.73}, "sites": [["Y", "2e", 0, 0.1869, 0.25], ["Cu", "2f", 0.5, 0.7762, 0.25], ["W", "4g", 0.235, 0.323, 0.9833], ["O", "4g", 0.1502, 0.4164, 0.6138], ["O", "4g", 0.2122, 0.1317, 0.1064], ["O", "4g", 0.2734, 0.1358, 0.8612], ["O", "4g", 0.3498, 0.3869, 0.4067]], "relaxed_in": "r²SCAN", "starting_structure": "a measured one from the Crystallography Open Database"}, "ground_state": {"method": "r²SCAN", "program": "dft", "energy_above_hull_meV_per_atom": 16, "band_gap_eV": 1.13, "band_gap_with_spin_orbit_eV": 1.11, "magnetic_order": "none"}, "run_times": {"this_property": ["HSE06 single point with band energies, 2 runs (24 atoms): 24 s (18 k-points, bands at 3 k-points) and 75 s (60 k-points, bands at 7 k-points) on 16 vCPUs (AMD EPYC).", "HSE06+SOC single point with band energies (24 atoms, 18 k-points, bands at 3 k-points): 2.2 min on 32 vCPUs (AMD EPYC).", "Together these used 98 vCPU-minutes."]}}